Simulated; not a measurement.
{"formula": "MgBr2·9H2O", "space_group": "C2/c", "property": "relaxed structure and formation energy", "method": {"name": "r²SCAN+rVV10", "program": "dft", "known_error": "On molecular and organic crystals with hydrogen in our tests, none with a Hubbard U, it put 14 formation energies 0.1 eV per atom below their measured enthalpies, and made volumes 5% too small, on average. Its competing phases and elements may have used any of our builds. Put on one zero, their energies agreed within 0.13 meV per atom in nine of ten, but about one magnetic run in fifty ended in another state."}, "notes": ["The hull is built from a list of measured and predicted phases of these elements, in the same method. Most of those were relaxed by a learned potential and then loosely by DFT, which in a few left the potential's cell as it was.", "The formation energy leaves out zero-point energy, which matters with so much hydrogen.", "The cohesive energy is relative to free atoms, and not to free molecules.", "A label such as O1 counts that element's sites, in the structure's order.", "The formation energy is relative to hcp Mg, O₂ molecules, H₂ molecules and solid Br₂.", "Our list of phases has no other structure of this formula, so none was compared.", "In a crystal of molecules, the gap in r²SCAN+rVV10 was typically 35 to 45% narrower than by G₀W₀ in our tests."], "values": {"formation_energy_eV_per_atom": -1.179, "energy_above_hull_meV_per_atom": 0, "cohesive_energy_eV_per_atom": 3.59, "band_gap_eV": 4.98, "gap_is_direct": false, "least_direct_gap_eV": 5.01, "density_g_per_cm3": 1.97, "volume_Å3_per_atom": 9.7, "magnetic_order": "none", "dimensions_of_bonding": 0, "is_polar": false, "nearest_neighbours_Å": {"O–H": 0.97, "Mg–O": 2.02, "H–Br": 2.27}, "neighbours": {"Mg": "6 O (2 at 2.02, 2 at 2.03 and 2 at 2.11 Å) [MgO₆ octahedron]", "O1 and O5": "2 H at 0.98 Å (104° apart)", "O2, O3 and O4": "2 H at 0.97 to 0.99 Å (105 to 107° apart) and 1 Mg at 2.02 to 2.11 Å", "H1 and H6": "1 O at 0.98 to 0.99 Å, facing 1 O at 1.75 to 1.85 Å (O–H···O 159 to 170°)", "H2, H3, H4, H7 and H8": "1 O at 0.97 to 0.98 Å, facing 1 Br at 2.27 to 2.42 Å (O–H···Br 158 to 176°)", "H5 and H9": "1 O at 0.98 to 0.99 Å, facing 1 O at 1.68 to 1.74 Å (O–H···O 174 to 177°)", "Br": "2 H at 2.27 and 2.28 Å (92° apart)"}, "lowest_mixture_of_other_formulas": [{"formula": "MgBr2·6H2O", "space_group": "C2/m", "share_of_atoms": 0.7, "formation_energy_eV_per_atom": -1.214, "structure_is_from": "the Materials Project"}, {"formula": "H2O", "space_group": "R-3", "share_of_atoms": 0.3, "formation_energy_eV_per_atom": -1.067, "structure_is_from": "the Materials Project"}], "energy_above_that_mixture_meV_per_atom": -9}, "structure": {"cell": {"a": 11.505, "b": 6.307, "c": 16.055, "beta": 91.34}, "sites": [["Mg", "4a", 0, 0, 0], ["O", "4e", 0, 0.1542, 0.25], ["O", "8f", -0.011, 0.2948, 0.0507], ["O", "8f", 0.0083, 0.1278, 0.6214], ["O", "8f", 0.1755, 0.0259, 0.0033], ["O", "8f", 0.1661, 0.463, 0.6128], ["H", "8f", 0.0151, 0.0234, 0.667], ["H", "8f", 0.0529, 0.2262, 0.8616], ["H", "8f", 0.0649, 0.2493, 0.2634], ["H", "8f", 0.0757, 0.3468, 0.4172], ["H", "8f", 0.0566, 0.3767, 0.0712], ["H", "8f", 0.1273, 0.3248, 0.6154], ["H", "8f", 0.1891, 0.5072, 0.1705], ["H", "8f", 0.22, 0.0369, 0.0556], ["H", "8f", 0.2316, 0.0003, 0.959], ["Br", "8f", 0.1862, 0.4683, 0.8182]], "relaxed_in": "r²SCAN+rVV10", "before_relaxation": {"source": "a calculated one from the Materials Project", "space_group": "C2/c", "cell": {"a": 12.071, "b": 6.522, "c": 16.156, "beta": 92.74}, "sites": [["Mg", "4a", 0, 0, 0], ["O", "4e", 0, 0.1364, 0.25], ["O", "8f", 0.0005, 0.2883, 0.0522], ["O", "8f", 0.0105, 0.1387, 0.6214], ["O", "8f", 0.1728, 0.0069, 0.0028], ["O", "8f", 0.173, 0.4836, 0.6159], ["H", "8f", 0.0141, 0.0396, 0.6687], ["H", "8f", 0.0465, 0.241, 0.8648], ["H", "8f", 0.0613, 0.2311, 0.2668], ["H", "8f", 0.0612, 0.3463, 0.4174], ["H", "8f", 0.0678, 0.3635, 0.0735], ["H", "8f", 0.1366, 0.3488, 0.6183], ["H", "8f", 0.1919, 0.4831, 0.1746], ["H", "8f", 0.2186, 0.0097, 0.0551], ["H", "8f", 0.225, 0.0002, 0.9572], ["Br", "8f", 0.1722, 0.4946, 0.8221]]}}, "notes_on_the_results": {"notes": ["DFT reaches this structure both by itself and after a learned potential has taken the relaxation's first steps. No distortion of lower symmetry was looked for, except any that an order of spins or orbitals brings, so the crystal may be unstable against one.", "The strongest bonds, judged by their lengths, form separate MgO₆H₁₂ and H₂O groups and single Br atoms, and the shortest contact between those is O–H at 1.68 Å. Between atoms other than H it is O–O at 2.67 Å.", "The relaxed crystal is itself among the listed phases, one from the Materials Project, and the Materials Project or the COD lists a sample in its space group.", "No moments survive from a start with parallel spins.", "The band gap is indirect, from the zone-boundary point k = (1, 0, 0) to Γ. The least direct gap lies at Γ. Here k is in the reciprocal axes of the conventional cell."]}, "run_times": {"relaxation_and_ground_state": ["The learned potential PET-MAD, first guess at the structure, which DFT may not use (60 atoms): 22 s on 4 vCPUs (Intel Xeon).", "r²SCAN+rVV10 single point, 2 runs (60 atoms, 16 k-points, spin-polarised): 11 to 14 s each on 16 vCPUs (AMD EPYC).", "r²SCAN+rVV10 relaxation, 4 runs (60 atoms): from 11 s (12 k-points, 5 steps) to 22 s (16 k-points, 9 steps) on 16 vCPUs (AMD EPYC), summing to 64 s.", "r²SCAN+rVV10 single point with band energies, 2 runs (60 atoms, 16 k-points): 8 s (bands at 10 k-points) and 18 s (bands at 64 k-points) on 16 vCPUs (AMD EPYC).", "Together these used 32 vCPU-minutes."]}}